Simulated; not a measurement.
{"series": "Knocking O, kicked with any ligands of its own, off TiN, along the normal", "what_changes": "the face and its ending, and with them the slab", "about": "These values are gathered from the members' own records, and the series may have further members that aren't given here. A pair of members is compared in the methods that have both. The methods disagree on it if two put it in opposite orders, each by more than any stated margin, and it's otherwise too close to tell if one is within that margin. Signs are counted likewise. A percentage is null where the mean size is within the margin. Agreement between methods doesn't show that they're right.", "quantities": [{"quantity": "the least kick that takes it off, in eV", "methods_and_checks": ["Molecular dynamics in r²SCAN in VASP, on few k-points, with each threshold found to within 3%. Where surfaces are compared, each has one site, chosen for its few bonds to the host, and beside a foreign atom if any is. It needn't be the easiest site. A group's atoms all get the same velocity, and the threshold for a recoil of just one of them could be quite different. A sample was searched again in other functionals. Three thresholds in r²SCAN were checked against electron-beam damage. A threshold's largest part is the energy to free an atom, which was checked by 24 elements' cohesive energies, without zero-point or spin–orbit terms. In r²SCAN those are a mean of 0.36 eV (6%) off, and the differences between elements 0.51 eV (25%), of which 94% have the right sign. The three thresholds meet the marks that were set beforehand, and those differences miss theirs, of 20%. Neither check has a surface of this sort, so it's unchecked."], "members": [{"member": "TiN(111), with a full layer of O in the places of the next N, and H on one O in three: OH from atom 84, with 3 bonds to Ti", "r²SCAN": 6.14}, {"member": "TiN(111), with a full layer of O in the places of the next N: O from atom 84, with 3 bonds to Ti", "r²SCAN": 8.76}]}, {"quantity": "the frozen removal energy, in eV", "methods_and_checks": ["In VASP, on few k-points. The energy to take the kicked atoms far away with every atom frozen, theirs and the slab's, as single points on the r²SCAN structure. The slab and the free atoms are each neutral, and each the lowest that a few starting spins led to. The other methods start from r²SCAN's electronic states, and only rVV10 has long-range dispersion. Nothing relaxes, so it's more than a desorption energy. It can't be measured."], "members": [{"member": "TiN(111), with a full layer of O in the places of the next N, and H on one O in three: OH from atom 84, with 3 bonds to Ti", "r²SCAN": 5.62, "r²SCAN+rVV10": 5.76, "PBEsol": 5.81, "RPBE": 4.89}, {"member": "TiN(111), with a full layer of O in the places of the next N: O from atom 84, with 3 bonds to Ti", "r²SCAN": 8.16, "r²SCAN+rVV10": 8.28, "PBEsol": 8.52, "RPBE": 7.48}], "agreement": {"margin": 0.1, "all methods": {"on_each_member's_sign": {"agree": 2, "disagree": 0}, "on_each_pair's_order": {"agree": 1, "disagree": 0}}, "r²SCAN+rVV10 against r²SCAN": {"on_each_member's_sign": {"agree": 2, "disagree": 0}, "on_each_pair's_order": {"agree": 1, "disagree": 0}, "mean_difference": 0.13, "mean_absolute_difference_as_percent_of_the_mean_size": 1.9, "mean_absolute_difference_in_changes_between_members_as_percent_of_their_mean_size": 0.8}, "PBEsol against r²SCAN": {"on_each_member's_sign": {"agree": 2, "disagree": 0}, "on_each_pair's_order": {"agree": 1, "disagree": 0}, "mean_difference": 0.275, "mean_absolute_difference_as_percent_of_the_mean_size": 4.0, "mean_absolute_difference_in_changes_between_members_as_percent_of_their_mean_size": 6.7}, "RPBE against r²SCAN": {"on_each_member's_sign": {"agree": 2, "disagree": 0}, "on_each_pair's_order": {"agree": 1, "disagree": 0}, "mean_difference": -0.705, "mean_absolute_difference_as_percent_of_the_mean_size": 10.2, "mean_absolute_difference_in_changes_between_members_as_percent_of_their_mean_size": 2.0}}}]}